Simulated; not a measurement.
{"formula": "La3ZrP5", "space_group": "P6_3/mcm", "property": "plasma frequency and Fermi velocity", "method": {"name": "r²SCAN", "program": "The DFT code and BoltzTraP2 26.3.1", "known_error": "In our tests on 28 metals, its plasma frequencies missed the measured ones by 13% in the median and were mostly too high, most of all in the magnets Fe and FeSn, at 1.7 and 2.6 times the measured."}, "notes": ["BoltzTraP2 interpolated the bands from 324 irreducible k-points. The sums over the Fermi surface are at 300 K, without spin–orbit coupling. The plasma frequency is Drude's, unscreened. All electrons are taken to have one mean free path λ, which isn't calculated. Correlations that make electrons heavier are left out."], "values": {"plasma_frequency_eV": 3.3, "rms_fermi_velocity_1e5_m_per_s": 6.23, "resistivity_times_mean_free_path_1e-16_ohm_m2": 31.9, "lowest_plasma_frequency_eV": 1.86, "highest_plasma_frequency_eV": 5.07, "resistivity_times_mean_free_path_along_best_axis_1e-16_ohm_m2": 16.1, "resistivity_times_mean_free_path_along_worst_axis_1e-16_ohm_m2": 62.9}, "structure": {"cell": {"a": 8.824, "c": 6.002}, "sites": [["La", "6g", 0.3848, 0, 0.25], ["Zr", "2b", 0, 0, 0], ["P", "4d", "1/3", "2/3", 0], ["P", "6g", 0.751, 0, 0.25]], "relaxed_in": "r²SCAN", "starting_structure": "a calculated one from the Alexandria database"}, "ground_state": {"method": "r²SCAN", "program": "dft", "energy_above_hull_meV_per_atom": 122, "magnetic_order": "none"}, "notes_on_the_results": {"notes": ["The plasma frequency is 1.86 eV in the ab plane and 5.07 along c, with a root mean square of 3.30. On their own k-mesh, these sums have 0.24 states per eV and atom at the Fermi level.", "The resistivity times λ is 62.9 × 10⁻¹⁶ Ω m² in the ab plane and 16.1 along c, with a harmonic mean of 31.9."]}, "run_times": {"this_property": ["r²SCAN single point with band energies, 7 runs (18 atoms, 175 k-points): from 13 s (bands at 30 k-points) to 64 s (bands at 320 k-points) on 16 vCPUs, summing to 4.4 min.", "BoltzTraP2, band interpolation and Boltzmann transport, 4 runs (18 atoms, 5 bands): from 4 s (30 irreducible k-points) to 4 s (324 irreducible k-points) on 4 vCPUs (Intel Xeon), summing to 16 s.", "Together these used 71 vCPU-minutes."]}}